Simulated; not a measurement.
{"formula": "ScCu2Si2", "space_group": "I4/mmm", "property": "electric field gradients and quadrupole couplings", "method": {"name": "r²SCAN", "program": "dft", "known_error": "In our tests on 74 crystals, 83 quadrupole couplings of various elements lay typically 10% from the measured ones, and within 25% four times in five, though small ones can be far off."}, "notes": ["The gradients are for atoms at rest. Vzz is the tensor's principal value of largest size. A coupling is the size of eQVzz/h, for the isotope's tabulated quadrupole moment Q (Stone, IAEA, INDC(NDS)-0833, 2021)."], "caution": "Some of these results are doubtful; see the notes after them.", "structure": {"cell": {"a": 3.802, "c": 10.028}, "sites": [["Sc", "2a", 0, 0, 0], ["Cu", "4d", 0, 0.5, 0.25], ["Si", "4e", 0, 0, 0.3864]], "relaxed_in": "r²SCAN", "starting_structure": "a calculated one from the Materials Project"}, "values": {"sites": {"Sc": {"Vzz_1e21_V_per_m2": 1.07, "asymmetry": 0.0, "isotope": "45Sc", "quadrupole_coupling_size_MHz": 5.67, "highest_NQR_line_MHz": 1.22}, "Cu": {"Vzz_1e21_V_per_m2": -0.7, "asymmetry": 0.0, "Vzz_axis": "along c", "isotope": "63Cu", "quadrupole_coupling_size_MHz": 3.72, "highest_NQR_line_MHz": 1.86}, "Si": {"Vzz_1e21_V_per_m2": 0.28, "asymmetry": 0.0}}}, "ground_state": {"method": "r²SCAN", "program": "dft", "energy_above_hull_meV_per_atom": 0, "magnetic_order": "none"}, "notes_on_the_results": {"notes": ["By Löwdin's projections, Cu's d orbitals hold 9.70 electrons, and dxy + dx²−y² − (dxz + dyz)/2 − dz² is +0.02, with z along the axis of Vzz. These counts move charge from anions to cations, so they compare only between sites with like neighbours, and to about 0.03 electron. A positive imbalance makes Vzz more positive, but uneven p orbitals, which aren't counted, often outweigh it.", "At Sc and Si, a coarser mesh of k-points may change the gradient by up to a quarter, or by 0.04 × 10²¹ V/m² where it is small."]}, "run_times": {"this_property": ["r²SCAN single point with electric field gradients, 2 runs (5 atoms): 24 s (3,087 k-points) and 35 s (5,400 k-points) on 4 vCPUs (AMD EPYC).", "r²SCAN single point (5 atoms, 1,200 k-points): 12 s on 4 vCPUs (AMD EPYC).", "Together these used 4.7 vCPU-minutes."]}}